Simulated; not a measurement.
{"formula": "NdCuS2", "space_group": "P2_1/c", "property": "point defect", "of": {"defect": "N on S's site", "site": ["S", "4e", 0.0861, 0.7256, 0.4983]}, "method": {"name": "r²SCAN supercell at one k-point, searched from several starting structures in PBEsol, corrected for its size, and set against HSE06's band edges", "program": "VASP 6.6.1, with our DFT code for the band edges and the permittivity, and pydefect 0.10.1 for the correction", "known_error": "Twenty-four acceptors' levels were 0.26 eV from measured ones on average, and mostly too deep; formation energies were 0.5 eV off for Schottky and Frenkel pairs, nearly all in halides, and a like calculation of neutral oxygen vacancies was 0.8 eV off."}, "notes": ["Aligned by the mean electrostatic potential, HSE06's valence-band top lies 0.58 eV below r²SCAN's, and its conduction-band bottom 0.10 eV above r²SCAN's, whose gap is 1.39 eV with the supercell's settings. The 4f electrons of Nd are held in the core, so any band edge, level or trapping that they would bring is left out. Unless it is said below, a deep level stays put while those edges move, so its depth changes by that edge's shift.", "N₂ is taken as no richer than at 1000 K and 1 bar, and all else is at 0 K.", "Only the nearest neighbours are listed, so longer bonds may be left out.", "The remaining notes are on the crystal's structure and ground state.", "Nd is calculated as trivalent, with its 4f electrons held in the core, so their moment and levels are left out. Its PAW file is pslibrary's, regenerated with an added f projector that was set by agreement with VASP.", "r²SCAN puts Cu's and Ag's filled d levels too high, so such a compound's gap is typically 0.6 to 1.1 eV too narrow, and can close."], "caution": "Some of these results are doubtful; see the notes after them.", "structure": {"cell": {"a": 6.522, "b": 7.19, "c": 6.863, "beta": 97.74}, "sites": [["Nd", "4e", 0.191, 0.0514, 0.3013], ["Cu", "4e", 0.4232, 0.6594, 0.4465], ["S", "4e", 0.0861, 0.7256, 0.4983], ["S", "4e", 0.4128, 0.1154, 0.7239]], "relaxed_in": "r²SCAN", "starting_structure": "a measured one from the Crystallography Open Database"}, "values": {"host_band_gap_eV": 2.07, "stable_charges": [0, -1], "transition_levels": [{"charges": "0/-1", "above_valence_band_eV": 0.03, "below_conduction_band_eV": 2.04, "kind": "shallow acceptor"}], "formation_energy_with_fermi_level_at_valence_band_top_eV": {"+1": 3.68, "0": 3.68, "-1": 3.71}, "formation_energy_with_fermi_level_in_mid_gap_eV": 2.67, "growth_for_these_energies": {"favours_the_defect": "most", "chemical_potentials_from_elements_at_0_K_eV": {"N": -1.03, "S": -0.94}, "in_equilibrium_with": ["elemental Cu", "N₂ gas at 1000 K and 1 bar", "solid Nd₂S₃ from the Materials Project"]}}, "ground_state": {"method": "r²SCAN", "program": "our DFT code", "energy_above_hull_meV_per_atom": 0, "magnetic_order_without_4f_moments": "none"}, "notes_on_the_results": {"notes": ["Charges from +3 to −1 were calculated, in a supercell of 48 atoms whose images lie 9.7 Å apart. There, at one mean-value k-point, away from Γ, VASP relaxed 17 defect structures with PBEsol, and then, with r²SCAN, the best at each charge that the defect held. A relaxation stops, often at its first step in the second functional, once it is predicted to gain under 4 meV more in the first or 8 meV in the second, and that gain is counted. One that runs out of steps may have up to 50 meV left. The size correction (after Kumagai and Oba) uses a static permittivity of 16.0 to 19.3 by axis. Of two sites it is on the one that is lowest at a charge of −1, by 0.43 eV in PBEsol. Its other charges were started only there, and on another site its levels may differ.", "The level (0/−1) is shallow: no deeper state of its hole was found by a search that began in PBEsol, and a hydrogen-like model with a calculated band mass of 0.6 free-electron masses binds it by roughly 0.025 eV. No positive state was found to be stable in the gap (though +1 misses by under 0.01 eV).", "At a charge of −1, it has 1 Cu at 2.05 Å and 4 Nd at 2.42 to 2.67 Å, where S had 1 Cu at 2.32 Å and 4 Nd at 2.83 to 2.90 Å.", "At a charge of +1 it or the atoms near it can rearrange, but the best such structure that was found misses being stable by 0.00 eV where it comes nearest: it has 1 S at 1.81 Å, 1 Cu at 1.98 Å and 2 Nd at 2.41 to 2.44 Å, where S had 1 Cu at 2.32 Å and 4 Nd at 2.83 to 2.90 Å (of which 2 Nd are now 3.60 to 4.27 Å away), and lies 1.4 Å off the site, and one Cu atom has moved 1.0 Å off its site.", "With the Fermi level at the valence-band top, the formation energy is 4.04 eV at a charge of +2. By these runs that charge is never stable, and in a larger cell the defect may not keep it.", "The remaining notes are on the crystal's structure and ground state.", "Learned potentials relaxed some other structures of this formula and put them higher, and DFT didn't calculate them, so one may still be lower."]}, "run_times": {"this_property": ["Our DFT code, r²SCAN single point (16 atoms, 36 k-points): 8 s on 4 vCPUs (AMD EPYC 9R45).", "Our DFT code, HSE06 single point with band energies (16 atoms, 54 k-points, bands at 1 k-point): 3.1 min on 16 vCPUs (AMD EPYC).", "Our DFT code, r²SCAN single point with band energies (16 atoms, 60 k-points, bands at 4 k-points): 22 s on 4 vCPUs (AMD EPYC).", "Our DFT code, r²SCAN DFPT Γ-point phonons, permittivity and Born charges with their ground state (16 atoms, 90 k-points, 384-point k-mesh for the field's response in a reduced basis): 13 min on 16 vCPUs (AMD EPYC).", "pydefect, finite-size charge corrections, 19 runs: 2 to 4 s each on 4 vCPUs (AMD EPYC), summing to 57 s.", "Its runs, timed or not, include those on the perfect crystal, and any on an element, but not those behind its hull of competing phases."]}}